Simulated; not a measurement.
{"formula": "Ag7Al3", "space_group": "Pmm2", "property": "relaxed structure and formation energy", "method": {"name": "r²SCAN", "program": "dft", "known_error": "On alloys and other crystals with few anions or none in our tests, it missed measured formation enthalpies by 0.05 eV per atom and volumes by 1.5% on average. Its competing phases and elements may have used any of our builds. Put on one zero, their energies agreed within 0.13 meV per atom in nine of ten, but about one magnetic run in fifty ended in another state."}, "notes": ["A learned potential took the relaxation's first steps, and DFT finished it. No distortion of lower symmetry was looked for, except any that an order of spins or orbitals brings, so the crystal may be unstable against one.", "The hull is built from a list of measured and predicted phases of these elements, in the same method. Most of those were relaxed by a learned potential and then loosely by DFT, which in a few left the potential's cell as it was.", "In our tests the cohesive energies of 22 transition metals missed by 0.4 eV per atom on average, and a compound carries its elements' errors in proportion.", "The states at the Fermi level are averaged over about 0.1 eV.", "A label such as Ag1 counts that element's sites, in the structure's order.", "The formation energy is relative to fcc Ag and fcc Al."], "structure": {"cell": {"a": 2.94, "b": 4.007, "c": 14.24}, "sites": [["Ag", "1a", 0, 0, 0], ["Ag", "1a", 0, 0, 0.1993], ["Ag", "1a", 0, 0, 0.4077], ["Ag", "1a", 0, 0, 0.6132], ["Ag", "1d", 0.5, 0.5, 0.3053], ["Ag", "1d", 0.5, 0.5, 0.511], ["Ag", "1d", 0.5, 0.5, 0.7198], ["Al", "1a", 0, 0, 0.8071], ["Al", "1d", 0.5, 0.5, 0.1091], ["Al", "1d", 0.5, 0.5, 0.9097]], "relaxed_in": "r²SCAN", "before_relaxation": {"source": "a calculated one from the Alexandria database", "space_group": "Pmm2", "cell": {"a": 2.975, "b": 4.014, "c": 14.531}, "sites": [["Ag", "1a", 0, 0, 0], ["Ag", "1a", 0, 0, 0.1995], ["Ag", "1a", 0, 0, 0.4096], ["Ag", "1a", 0, 0, 0.6157], ["Ag", "1d", 0.5, 0.5, 0.3059], ["Ag", "1d", 0.5, 0.5, 0.5132], ["Ag", "1d", 0.5, 0.5, 0.7236], ["Al", "1a", 0, 0, 0.8078], ["Al", "1d", 0.5, 0.5, 0.1108], ["Al", "1d", 0.5, 0.5, 0.9124]]}}, "values": {"formation_energy_eV_per_atom": -0.007, "energy_above_hull_meV_per_atom": 53, "cohesive_energy_eV_per_atom": 3.09, "band_gap_eV": 0.0, "states_at_fermi_level_per_eV_per_atom": 0.3, "unenhanced_sommerfeld_coefficient_mJ_per_K2_per_mol_of_atoms": 0.71, "density_g_per_cm3": 8.27, "volume_Å3_per_atom": 16.78, "magnetic_order": "none", "dimensions_of_bonding": 3, "is_polar": true, "nearest_neighbours_Å": {"Ag–Al": 2.7, "Ag–Ag": 2.84}, "neighbours": {"Ag1": "9 Al (1 at 2.75, 4 at 2.80 and 4 at 2.93 Å) and 3 Ag (1 at 2.84 and 2 at 2.94 Å) [cuboctahedron]", "Ag2": "4 Al at 2.80 Å and 8 Ag at 2.84 to 2.97 Å [cuboctahedron]", "Ag3 and Ag6": "12 Ag at 2.88 to 2.97 Å [cuboctahedron]", "Ag4 and Ag5": "1 Al at 2.76 to 2.79 Å and 11 Ag at 2.88 to 2.94 Å [cuboctahedron]", "Ag7": "5 Al (1 at 2.70 and 4 at 2.78 Å) and 7 Ag (4 at 2.91, 2 at 2.94 and 1 at 2.97 Å) [cuboctahedron]", "Al1": "6 Ag (1 at 2.75, 1 at 2.76 and 4 at 2.78 Å) and 6 Al (4 at 2.88 and 2 at 2.94 Å) [cuboctahedron]", "Al2": "9 Ag (1 at 2.79, 4 at 2.80 and 4 at 2.93 Å) and 3 Al (1 at 2.84 and 2 at 2.94 Å) [cuboctahedron]", "Al3": "5 Ag (1 at 2.70 and 4 at 2.80 Å) and 7 Al (1 at 2.84, 4 at 2.88 and 2 at 2.94 Å) [cuboctahedron]"}, "lowest_mixture_of_other_formulas": [{"formula": "Ag3Al", "space_group": "R3", "share_of_atoms": 0.8, "formation_energy_eV_per_atom": -0.064, "structure_is_from": "the Materials Project"}, {"formula": "AgAl", "space_group": "Pmmn", "share_of_atoms": 0.2, "formation_energy_eV_per_atom": -0.043, "structure_is_from": "Alexandria"}], "energy_above_that_mixture_meV_per_atom": 53}, "notes_on_the_results": {"notes": ["Another structure of this formula, one from Alexandria in space group C2/m, lies 24 meV per atom below the crystal. That structure has a formation energy of −0.031 eV per atom and 16.5 Å³ per atom, and is listed with 10 atoms in its primitive cell. On its own mesh of k-points, that structure's gap is zero in r²SCAN.", "No lower state came from starting with parallel spins."]}, "run_times": {"relaxation_and_ground_state": ["The learned potential PET-MAD, first guess at the structure, which DFT may not use (10 atoms): 13 s on 4 vCPUs (Intel Xeon).", "r²SCAN single point, 5 runs (10 atoms): from 13 s (196 k-points, light settings) to 37 s (588 k-points) on 4 vCPUs (Intel Xeon), summing to 2.1 min.", "r²SCAN relaxation, 2 runs (10 atoms, 5 steps): 17 s (224 k-points) and 36 s (588 k-points) on 16 vCPUs (Intel Xeon).", "r²SCAN single point with band energies (10 atoms, 252 k-points, bands at 244 k-points): 16 s on 16 vCPUs (Intel Xeon).", "Together these used 28 vCPU-minutes."]}}